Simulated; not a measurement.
{"formula": "MgBeSe2", "space_group": "I-42d", "property": "point defect", "of": {"defect": "F on Se's site"}, "method": {"name": "r²SCAN supercell at one k-point, searched from several starting structures in PBEsol, corrected for its size, and set against HSE06's band edges", "program": "VASP 6.6.1, with our DFT code for the band edges and the permittivity, and pydefect 0.10.1 for the correction"}, "notes": ["Charges from +1 to −1 were calculated, in a supercell of 48 atoms whose images lie 10.4 Å apart. There, at one mean-value k-point, away from Γ, VASP relaxed nine defect structures with PBEsol, and then, with r²SCAN, the best at each charge that the defect held. A relaxation stops, often at its first step in the second functional, once it is predicted to gain under 4 meV more in the first or 8 meV in the second, and that gain is counted. One that runs out of steps may have up to 50 meV left. The size correction (after Kumagai and Oba) uses a static permittivity of 7.5 to 7.7 by axis.", "The remaining notes are on the crystal's structure and ground state.", "The gap in r²SCAN is typically 20 to 30% too narrow, by our tests."], "caution": "Some of these results are doubtful; see the notes after them.", "structure": {"cell": {"a": 5.644, "c": 10.715}, "sites": [["Mg", "4a", 0, 0, 0], ["Be", "4b", 0, 0, 0.5], ["Se", "8d", 0.2962, 0.25, 0.125]], "relaxed_in": "r²SCAN", "starting_structure": "a calculated one from the Alexandria database"}, "values": {"host_band_gap_eV": 3.65, "stable_charges": null, "transition_levels": [{"charges": "+1/0", "above_valence_band_eV": null, "below_conduction_band_eV": null}, {"charges": "0/-1", "above_valence_band_eV": null, "below_conduction_band_eV": null}], "formation_energy_with_fermi_level_at_valence_band_top_eV": {"+1": -0.61, "0": null, "-1": 5.5}, "formation_energy_with_fermi_level_in_mid_gap_eV": 1.22, "growth_for_these_energies": {"favours_the_defect": "most", "chemical_potentials_from_elements_at_0_K_eV": {"F": -5.25, "Se": -1.88}, "in_equilibrium_with": ["the phases into which the crystal would decompose, in its place", "elemental Be", "solid BeSe from the Materials Project", "solid BeF₂ from the Materials Project"]}, "unpaired_electrons": {"+1": 0, "0": 1, "-1": 0}}, "ground_state": {"method": "r²SCAN", "program": "our DFT code", "energy_above_hull_meV_per_atom": 44, "magnetic_order": "none"}, "notes_on_the_results": {"notes": ["Aligned by the mean electrostatic potential, HSE06's valence-band top lies 0.34 eV below r²SCAN's, and its conduction-band bottom 0.06 eV above r²SCAN's, whose gap is 3.26 eV with the supercell's settings. Unless it is said below, a deep level stays put while those edges move, so its depth changes by that edge's shift.", "At a charge of +1, it has 2 Mg at 1.90 Å, where Se had 2 Be at 2.26 Å and 2 Mg at 2.57 Å (of which 2 Be are now 3.32 to 3.39 Å away), and lies 0.9 Å off the site. At a charge of −1, it has 1 Be at 1.53 Å and 1 Mg at 1.96 Å, where Se had 2 Be at 2.26 Å and 2 Mg at 2.57 Å (of which 1 Mg is now 2.89 Å away and 1 Be is now 3.23 Å away), and lies 1.3 Å off the site. At a charge of 0 the defect has the localised electron. 34% of its orbital is on one Be, with 31% in all on three Se nearby. The Be's 3 bonds to Se, of 2.15 Å, lengthen by 0.06 Å. The Be moves 0.55 Å relative to those neighbours.", "These energies put the crystal 44 meV per atom above its competing phases of other formulas, so it is taken as level with them, which narrows the chemical potentials' range or fixes them.", "The following capture's numbers are only for information, and aren't settled, since the energy of one of its two charges isn't. At a charge of 0 the defect can capture a hole from the valence-band top, which frees 3.01 eV. The atoms then move, by 4.2 amu^½ Å in mass-weighted distance, and give 1.13 eV to phonons, so the emission peaks at 1.88 eV. Of that relaxation, 0.13 eV is the correction for the cell's size, mostly for the ions' polarisation beyond it. The motion and its forces are only those within the cell. By the forces that set off that motion, the phonons' mean energy is 40 meV, and so the Huang–Rhys factor is 28. That makes the band 0.50 eV wide at half its height in the cold, and 0.62 eV at 300 K. The two states' parabolas cross 0.78 eV up, which is the classical barrier to capture without light. Any error in HSE06's gap passes into these energies.", "At a charge of 0 the electron is loosely trapped. In our tests such ones came out up to 1.1 eV deeper than in HSE06, so that charge's energy and levels aren't settled.", "These numbers aren't settled, and are only for information. The charges that came out stable are +1, 0 and −1. With the Fermi level at the valence-band top, the formation energy came out at 2.40 eV at a charge of 0. A localised carrier's energy is from an orbital of the distorted cell without it, and moves with its band edge from r²SCAN to HSE06. Counted from the valence-band top, the runs put the level (+1/0) at 3.01 eV and the level (0/−1) at 3.10 eV.", "F₂ is taken as no richer than at 1000 K and 1 bar, and all else is at 0 K. With the Fermi level less than 0.61 eV above the valence-band top its energy is below zero, so it would form until it had pushed the Fermi level back.", "Only the nearest neighbours are listed, so longer bonds may be left out. HSE06 often makes so wide a gap too narrow, by a few tenths of an eV or, in the widest, by over 2 eV, so levels may lie further from one edge or both than is given, and one just inside the true gap may be missed. The edges' error also passes into the formation energies of charged states, and of those with a shallow or localised carrier."], "on_the_method": {"known_error": "Twenty donors' levels were 0.15 eV from measured ones on average, but the seven deeper than 0.1 eV were 0.4 off and the worst 1.4; formation energies were 0.5 eV off for Schottky and Frenkel pairs, nearly all in halides, and a like calculation of neutral oxygen vacancies was 0.8 eV off."}}, "run_times": {"this_property": ["Our DFT code, r²SCAN single point (8 atoms, 75 k-points): 3 s on 4 vCPUs (Intel Xeon 6975P-C).", "Our DFT code, HSE06 single point with band energies (8 atoms, 32 k-points, bands at 1 k-point): 23 s on 16 vCPUs (AMD EPYC).", "Our DFT code, r²SCAN single point with band energies (8 atoms, 5×5×5 k-mesh, bands at 4 k-points): 10 s on 4 vCPUs (AMD EPYC).", "Our DFT code, r²SCAN DFPT Γ-point phonons, permittivity and Born charges with their ground state (8 atoms, 75 k-points, further k-points of its own for the field's response): 20 s on 16 vCPUs (AMD EPYC).", "pydefect, finite-size charge corrections, 14 runs: 2 to 3 s each on 4 vCPUs (AMD EPYC), summing to 39 s.", "Its runs, timed or not, include those on the perfect crystal, and any on an element, but not those behind its hull of competing phases."]}}